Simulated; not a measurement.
{"material": "Pt₃Sn(111) on ZnF₂(110) (rutile structure)", "family": "metal films on oxides and halides", "design": {"metal": "Pt3Sn(111)", "substrate": "ZnF2(110)"}, "interface": "Pt₃Sn(111) on ZnF₂(110) (rutile structure)", "metal_structure": "L1₂", "model": "A clean film on a clean face, at 0 K. It is strained to a common cell with at least six of its atoms to a layer, and never to a smaller one or a multiple of that, even where the two lattices match, so it usually meets the face at many different sites. The work of adhesion is the work to part them, or twice the metal's surface energy if that is less. The contact angle follows from it by the Young–Dupré equation.", "method": "r²SCAN+rVV10 with PAW at 450 eV, in the DFT code. The learned potential PET-MAD searched for the face's reconstruction and the film's placing, and DFT relaxed the lowest that it found, with the ceramic's lower half held and the film's outer layers rigid. There is no dipole correction. Each material's crystal and surface energy, and an insulator's band edges, were calculated once beforehand, and aren't among this design's timed runs.", "check_against_measurements": {"summary": "The work of adhesion was compared with published wetting, mostly read at second hand (Harding 1970, Ogino 1973, Li 1992, Gladkikh 2015, and others). Nearly all is of liquid drops, whose works were divided by 0.78, the median ratio of the liquids' measured tensions to the calculated surface energies. On 46 pairs, changes were 0.73 J/m² off, against 0.84 for predicting none, but changes of substrate alone were no better than predicting none, and Fe, Co and Ni on silica came out about 1 J/m² too low. So the least change is supported only for a change of metal. A single contact angle, fitted to all pairs, does better, at 0.60. Pairs that reacted in the laboratory were left out, though some are allowed here, such as Ti on MgO. The angle was not scored, and the height and the barrier are unchecked. Three pairs that were found later, on Y₂O₃ and BaTiO₃, were missed by 0.4 to 0.6 J/m², and leave those figures nearly as they are. Only 16 of the listed crystals were compared, so the rest are unchecked, as are films of Sb, Bi and compounds.", "properties": {"work of adhesion": {"bar": "missed, with an error in a change of 0.73 J/m² where at most 0.45 was allowed, and 73% of signs right where 80% were needed", "least_change_taken_as_resolved": "0.8 J/m²"}}, "failed": {"a work of adhesion's change between two substrates": "an error in a change of 0.68 J/m², against a bar of 0.45 and 0.60 for predicting no change"}}, "known_limit": "The work to part is the strained film's, while the metal's surface energy is the unstrained one. The contact angle, the cap on the work of adhesion and any interface energy therefore mix the two, and may be biased where the strain changes the film's area by over 5%, as it does in this cell. The size of that bias wasn't calculated.", "warnings": ["To fit the cell, the film is strained by over 7% in one direction, far more than a thick film would hold. The work to part is that strained film's, while the metal's surface energy, which sets the contact angle and caps the work of adhesion, is the unstrained one.", "The film is perfectly ordered, and none of its elements is let gather at a face. Its contact angle is only formal."], "caution": "Some of these results are doubtful; see the notes after them.", "work_of_adhesion_J_per_m2": 0.58, "work_to_part_J_per_m2": 0.58, "work_to_part_before_sides_relax_J_per_m2": 0.95, "work_to_part_by_PET_MAD_J_per_m2": 0.36, "given_back_as_sides_relax_J_per_m2": {"film": 0.06, "ceramic": 0.32}, "contact_angle_degrees": 131, "metal_surface_energy_J_per_m2": 1.71, "ceramic_surface_energy_mean_of_both_faces_J_per_m2": 0.74, "first_layer_above_highest_ceramic_atom_angstrom": 2.45, "first_layer_to_nearest_ceramic_atom": {"Pt–F": {"least_angstrom": 2.57, "mean_angstrom": 3.38, "film_atoms": 15, "film_atoms_near_the_least": 4, "near_means_within_angstrom": 0.35}, "Pt–Zn": {"least_angstrom": 2.53, "mean_angstrom": 4.0, "film_atoms": 15, "film_atoms_near_the_least": 2, "near_means_within_angstrom": 0.35}, "Sn–F": {"least_angstrom": 2.16, "mean_angstrom": 2.84, "film_atoms": 5, "film_atoms_near_the_least": 2, "near_means_within_angstrom": 0.35}, "Sn–Zn": {"least_angstrom": 3.27, "mean_angstrom": 3.56, "film_atoms": 5, "film_atoms_near_the_least": 3, "near_means_within_angstrom": 0.35}}, "in_the_top_angstrom_of_a_cell_of_the_bare_face": "1 F", "area_angstrom2": 123.9, "film_principal_strains": [-0.0224, -0.0896], "angle_as_laid_between_film_shortest_in_plane_bond_and_face_shortest_repeat_degrees": 14.9, "k_mesh": [3, 2, 1], "electron_barrier_with_HSE06_edges_eV": 1.53, "ceramic_HSE06_gap_on_its_mesh_eV": 6.19, "barrier_range_over_the_middle_atoms_eV": 1.94, "barrier_definition": "The bulk's HSE06 conduction edge, lined up on the electrostatic potential at the slab's middle atoms, less the slab's r²SCAN+rVV10 Fermi level. The range is the span of those atoms' line-ups. That span is between single sites of a thin, relaxed slab, and isn't the mean's error. In 173 test designs the innermost atoms alone moved the mean by at most about 0.25 eV.", "bulk_HSE06_and_r2SCAN_edges_seconds_on_16_CPUs": 20, "crystals": ["ZnF₂ is indexed in P42/mnm, with a = 4.683 Å, c = 3.118 Å, as DFT relaxed it. It started from the Crystallography Open Database's entry 2103615, which PET-MAD relaxed first.", "Pt₃Sn is indexed in Pm-3m, with a = 4.010 Å, as DFT relaxed it. It started from the Crystallography Open Database's entry 1523555, which PET-MAD relaxed first."], "structure_relaxed_by_PET_MAD": {"cell_angstrom": [[-6.623, 6.237, 0.0], [-6.623, -12.474, 0.0], [0.0, 0.0, 30.352]], "elements": ["F", "F", "F", "F", "F", "F", "F", "F", "F", "F", "F", "F", "F", "F", "F", "F", "F", "F", "Zn", "Zn", "Zn", "Zn", "Zn", "Zn", "Zn", "Zn", "Zn", "Zn", "Zn", "Zn", "F", "F", "F", "F", "F", "F", "F", "F", "F", "F", "F", "F", "F", "F", "F", "F", "F", "F", "F", "F", "F", "F", "F", "F", "Zn", "Zn", "Zn", "Zn", "Zn", "Zn", "Zn", "Zn", "Zn", "Zn", "Zn", "Zn", "F", "F", "F", "F", "F", "F", "F", "F", "F", "F", "F", "F", "F", "F", "F", "F", "F", "F", "F", "F", "F", "F", "F", "F", "Zn", "Zn", "Zn", "Zn", "Zn", "Zn", "Zn", "Zn", "Zn", "Zn", "Zn", "Zn", "F", "F", "F", "F", "F", "F", "Pt", "Pt", "Pt", "Pt", "Pt", "Pt", "Pt", "Pt", "Pt", "Pt", "Pt", "Pt", "Pt", "Pt", "Pt", "Sn", "Sn", "Sn", "Sn", "Sn", "Pt", "Pt", "Pt", "Pt", "Pt", "Pt", "Pt", "Pt", "Pt", "Pt", "Pt", "Pt", "Pt", "Pt", "Pt", "Sn", "Sn", "Sn", "Sn", "Sn", "Pt", "Pt", "Pt", "Pt", "Pt", "Pt", "Pt", "Pt", "Pt", "Pt", "Pt", "Pt", "Pt", "Pt", "Pt", "Sn", "Sn", "Sn", "Sn", "Sn", "Pt", "Pt", "Pt", "Pt", "Pt", "Pt", "Pt", "Pt", "Pt", "Pt", "Pt", "Pt", "Pt", "Pt", "Pt", "Sn", "Sn", "Sn", "Sn", "Sn"], "positions_angstrom": [[-3.312, 3.115, 5.5], [-9.934, -6.24, 5.5], [-9.934, -3.122, 5.5], [-3.312, -0.003, 5.5], [-9.934, -0.003, 5.5], [-3.312, -3.122, 5.5], [-5.395, 4.676, 6.632], [-12.018, -4.679, 6.632], [-5.395, -7.797, 6.632], [-5.395, 1.558, 6.632], [-5.395, -4.679, 6.632], [-5.395, -1.56, 6.632], [-7.851, -7.797, 6.632], [-7.851, -4.679, 6.632], [-7.851, -1.56, 6.632], [-7.851, -10.916, 6.632], [-7.851, 1.558, 6.632], [-1.228, -1.56, 6.632], [-6.623, -9.356, 6.827], [-6.623, -6.238, 6.827], [-6.623, -3.12, 6.827], [-0.001, -0.001, 6.827], [-6.623, -0.001, 6.827], [-6.623, 3.117, 6.827], [-9.934, -7.799, 6.641], [-9.934, -4.68, 6.641], [-9.934, -1.562, 6.641], [-3.312, 1.556, 6.641], [-3.312, -4.68, 6.641], [-3.312, -1.562, 6.641], [-3.311, 3.117, 8.071], [-9.934, -6.238, 8.071], [-9.934, -3.12, 8.071], [-3.311, -0.001, 8.071], [-9.934, -0.001, 8.071], [-3.311, -3.12, 8.071], [-6.623, -9.355, 8.789], [-6.623, -6.237, 8.789], [-6.623, -3.119, 8.789], [-0.0, -0.0, 8.789], [-6.623, -0.0, 8.789], [-6.623, 3.118, 8.789], [-8.628, -7.796, 10.085], [-8.628, -4.678, 10.085], [-8.628, -1.559, 10.085], [-2.005, 1.559, 10.085], [-8.628, 1.559, 10.085], [-2.005, -1.559, 10.085], [-11.24, -7.796, 10.085], [-11.24, -4.678, 10.085], [-4.617, -7.796, 10.085], [-4.617, 1.559, 10.085], [-4.617, -4.678, 10.085], [-4.617, -1.559, 10.085], [-3.311, 3.118, 10.085], [-9.934, -6.237, 10.085], [-9.934, -3.118, 10.085], [-3.311, 0.0, 10.085], [-3.311, -6.237, 10.085], [-3.311, -3.118, 10.085], [-6.623, -7.796, 10.085], [-6.623, -4.678, 10.085], [-6.623, -1.559, 10.085], [-6.623, -10.914, 10.085], [-6.623, 1.559, 10.085], [-6.623, 4.678, 10.085], [-6.624, -9.347, 11.433], [-6.632, -6.235, 11.432], [-6.64, -3.132, 11.424], [-6.621, 6.255, 11.406], [-6.623, -0.032, 11.454], [-6.628, 3.132, 11.503], [-3.267, 3.158, 12.1], [-9.927, -6.197, 12.131], [-9.94, -3.134, 12.146], [-3.315, -0.019, 12.151], [-3.375, -6.298, 12.172], [-3.389, -3.115, 12.072], [-5.391, 4.705, 13.587], [-12.061, -4.66, 13.606], [-5.398, -7.78, 13.665], [-5.348, 1.535, 13.483], [-5.391, -4.688, 13.56], [-5.381, -1.584, 13.595], [-7.891, -7.777, 13.564], [-7.872, -4.667, 13.695], [-7.895, -1.577, 13.619], [-7.92, -10.936, 13.558], [-7.922, 1.522, 13.435], [-1.287, -1.515, 13.533], [-6.684, -9.349, 13.39], [-6.645, -6.229, 13.391], [-6.636, -3.113, 13.372], [-0.021, -0.004, 13.352], [-6.628, 0.004, 13.481], [-6.668, 3.098, 13.65], [-9.959, -7.771, 13.436], [-9.976, -4.669, 13.521], [-9.945, -1.586, 13.517], [-3.335, 1.566, 13.381], [-3.335, -4.657, 13.353], [-3.322, -1.617, 13.418], [-3.327, 3.089, 14.628], [-10.01, -6.252, 14.7], [-9.989, -3.113, 14.734], [-3.305, -0.085, 14.734], [-3.276, -6.119, 14.758], [-3.294, -3.159, 14.636], [-20.919, -0.938, 17.764], [-21.743, -14.667, 16.806], [-18.33, -10.753, 17.773], [-19.844, -5.862, 16.608], [-23.433, -9.724, 17.792], [-16.127, -9.119, 17.679], [-17.738, -4.093, 16.798], [-20.249, -12.711, 17.778], [-21.462, -7.711, 17.745], [-25.615, -11.407, 17.831], [-20.294, -3.225, 16.467], [-15.2, -4.594, 17.877], [-24.199, -7.103, 17.781], [-18.792, -8.064, 17.728], [-22.976, -12.372, 17.69], [-16.797, -6.558, 16.899], [-18.432, -1.354, 16.792], [-20.898, -10.232, 17.054], [-22.439, -5.355, 16.736], [-19.24, -15.207, 16.828], [-16.715, -4.75, 20.204], [-24.343, -12.693, 20.152], [-20.382, -8.739, 20.109], [-21.703, -3.669, 20.148], [-19.091, -13.822, 20.111], [-18.474, -6.733, 20.162], [-19.475, -2.186, 20.042], [-22.351, -10.708, 20.137], [-17.078, -11.841, 20.142], [-21.077, -15.737, 20.164], [-15.837, -7.339, 20.083], [-16.94, -2.469, 18.835], [-19.744, -11.272, 20.148], [-21.07, -6.17, 20.088], [-25.014, -10.093, 20.181], [-19.256, -4.507, 18.896], [-13.747, -5.799, 20.077], [-23.028, -8.147, 20.022], [-17.732, -9.298, 20.003], [-21.749, -13.253, 19.97], [-17.311, -7.934, 22.537], [-18.636, -2.945, 22.537], [-21.285, -11.676, 22.537], [-22.609, -6.687, 22.537], [-19.96, -16.666, 22.537], [-15.324, -6.063, 22.537], [-23.271, -13.547, 22.537], [-19.298, -9.805, 22.537], [-20.622, -4.816, 22.537], [-24.596, -8.558, 22.537], [-17.973, -5.44, 22.537], [-19.298, -0.45, 22.537], [-21.947, -9.182, 22.537], [-16.649, -10.429, 22.537], [-20.622, -14.171, 22.537], [-21.285, -2.321, 22.537], [-15.987, -3.568, 22.537], [-18.636, -12.3, 22.537], [-19.96, -7.31, 22.537], [-23.934, -11.052, 22.537], [-20.843, -0.866, 24.852], [-22.168, -14.587, 24.852], [-18.194, -10.845, 24.852], [-19.519, -5.855, 24.852], [-23.492, -9.597, 24.852], [-16.207, -8.974, 24.852], [-17.532, -3.984, 24.852], [-20.181, -12.716, 24.852], [-21.505, -7.726, 24.852], [-25.479, -11.468, 24.852], [-20.181, -3.361, 24.852], [-14.883, -4.608, 24.852], [-24.154, -7.103, 24.852], [-18.856, -8.35, 24.852], [-22.83, -12.092, 24.852], [-16.87, -6.479, 24.852], [-18.194, -1.49, 24.852], [-20.843, -10.221, 24.852], [-22.168, -5.232, 24.852], [-19.519, -15.21, 24.852]]}, "structure_relaxed_by_DFT": {"cell_angstrom": [[-6.623, 6.237, 0.0], [-6.623, -12.474, 0.0], [0.0, 0.0, 30.352]], "elements": ["F", "F", "F", "F", "F", "F", "F", "F", "F", "F", "F", "F", "F", "F", "F", "F", "F", "F", "Zn", "Zn", "Zn", "Zn", "Zn", "Zn", "Zn", "Zn", "Zn", "Zn", "Zn", "Zn", "F", "F", "F", "F", "F", "F", "F", "F", "F", "F", "F", "F", "F", "F", "F", "F", "F", "F", "F", "F", "F", "F", "F", "F", "Zn", "Zn", "Zn", "Zn", "Zn", "Zn", "Zn", "Zn", "Zn", "Zn", "Zn", "Zn", "F", "F", "F", "F", "F", "F", "F", "F", "F", "F", "F", "F", "F", "F", "F", "F", "F", "F", "F", "F", "F", "F", "F", "F", "Zn", "Zn", "Zn", "Zn", "Zn", "Zn", "Zn", "Zn", "Zn", "Zn", "Zn", "Zn", "F", "F", "F", "F", "F", "F", "Pt", "Pt", "Pt", "Pt", "Pt", "Pt", "Pt", "Pt", "Pt", "Pt", "Pt", "Pt", "Pt", "Pt", "Pt", "Sn", "Sn", "Sn", "Sn", "Sn", "Pt", "Pt", "Pt", "Pt", "Pt", "Pt", "Pt", "Pt", "Pt", "Pt", "Pt", "Pt", "Pt", "Pt", "Pt", "Sn", "Sn", "Sn", "Sn", "Sn", "Pt", "Pt", "Pt", "Pt", "Pt", "Pt", "Pt", "Pt", "Pt", "Pt", "Pt", "Pt", "Pt", "Pt", "Pt", "Sn", "Sn", "Sn", "Sn", "Sn", "Pt", "Pt", "Pt", "Pt", "Pt", "Pt", "Pt", "Pt", "Pt", "Pt", "Pt", "Pt", "Pt", "Pt", "Pt", "Sn", "Sn", "Sn", "Sn", "Sn"], "positions_angstrom": [[-3.312, 3.115, 5.5], [-9.934, -6.24, 5.5], [-9.934, -3.122, 5.5], [-3.312, -0.003, 5.5], [-9.934, -0.003, 5.5], [-3.312, -3.122, 5.5], [-5.395, 4.676, 6.632], [-12.018, -4.679, 6.632], [-5.395, -7.797, 6.632], [-5.395, 1.558, 6.632], [-5.395, -4.679, 6.632], [-5.395, -1.56, 6.632], [-7.851, -7.797, 6.632], [-7.851, -4.679, 6.632], [-7.851, -1.56, 6.632], [-7.851, -10.916, 6.632], [-7.851, 1.558, 6.632], [-1.228, -1.56, 6.632], [-6.623, -9.356, 6.827], [-6.623, -6.238, 6.827], [-6.623, -3.12, 6.827], [-0.001, -0.001, 6.827], [-6.623, -0.001, 6.827], [-6.623, 3.117, 6.827], [-9.934, -7.799, 6.641], [-9.934, -4.68, 6.641], [-9.934, -1.562, 6.641], [-3.312, 1.556, 6.641], [-3.312, -4.68, 6.641], [-3.312, -1.562, 6.641], [-3.311, 3.117, 8.071], [-9.934, -6.238, 8.071], [-9.934, -3.12, 8.071], [-3.311, -0.001, 8.071], [-9.934, -0.001, 8.071], [-3.311, -3.12, 8.071], [-6.623, -9.355, 8.789], [-6.623, -6.237, 8.789], [-6.623, -3.119, 8.789], [-0.0, -0.0, 8.789], [-6.623, -0.0, 8.789], [-6.623, 3.118, 8.789], [-8.628, -7.796, 10.085], [-8.628, -4.678, 10.085], [-8.628, -1.559, 10.085], [-2.005, 1.559, 10.085], [-8.628, 1.559, 10.085], [-2.005, -1.559, 10.085], [-11.24, -7.796, 10.085], [-11.24, -4.678, 10.085], [-4.617, -7.796, 10.085], [-4.617, 1.559, 10.085], [-4.617, -4.678, 10.085], [-4.617, -1.559, 10.085], [-3.311, 3.118, 10.085], [-9.934, -6.237, 10.085], [-9.934, -3.118, 10.085], [-3.311, 0.0, 10.085], [-3.311, -6.237, 10.085], [-3.311, -3.118, 10.085], [-6.623, -7.796, 10.085], [-6.623, -4.678, 10.085], [-6.623, -1.559, 10.085], [-6.623, -10.914, 10.085], [-6.623, 1.559, 10.085], [-6.623, 4.678, 10.085], [-6.613, -9.349, 11.422], [-6.622, -6.229, 11.404], [-6.638, -3.143, 11.401], [-6.61, 6.264, 11.386], [-6.62, -0.054, 11.45], [-6.622, 3.141, 11.366], [-3.255, 3.154, 12.054], [-9.958, -6.19, 12.084], [-9.945, -3.131, 12.108], [-3.282, -0.034, 12.098], [-3.393, -6.312, 12.105], [-3.434, -3.113, 12.032], [-5.396, 4.681, 13.623], [-12.062, -4.683, 13.554], [-5.397, -7.767, 13.604], [-5.34, 1.59, 13.391], [-5.383, -4.691, 13.512], [-5.347, -1.577, 13.532], [-7.909, -7.76, 13.405], [-7.875, -4.646, 13.636], [-7.892, -1.59, 13.563], [-7.924, -10.958, 13.494], [-7.916, 1.556, 13.325], [-1.268, -1.58, 13.509], [-6.701, -9.357, 13.415], [-6.656, -6.218, 13.388], [-6.602, -3.094, 13.368], [-0.037, -0.044, 13.339], [-6.615, 0.034, 13.631], [-6.677, 3.032, 14.058], [-9.98, -7.773, 13.378], [-9.982, -4.667, 13.493], [-9.933, -1.581, 13.493], [-3.349, 1.555, 13.327], [-3.312, -4.667, 13.272], [-3.29, -1.635, 13.387], [-3.29, 3.091, 14.546], [-9.984, -6.252, 14.626], [-10.016, -3.115, 14.676], [-3.263, -0.074, 14.637], [-3.25, -6.12, 14.654], [-3.297, -3.192, 14.573], [-20.938, -0.826, 17.479], [-21.785, -14.602, 16.584], [-18.247, -10.797, 17.512], [-19.765, -5.884, 16.361], [-23.432, -9.718, 17.546], [-16.188, -8.997, 17.503], [-17.728, -4.004, 16.66], [-20.243, -12.68, 17.507], [-21.523, -7.628, 17.47], [-25.613, -11.37, 17.545], [-20.366, -3.259, 16.549], [-15.185, -4.538, 17.636], [-24.221, -7.131, 17.549], [-18.864, -8.148, 17.441], [-22.972, -12.354, 17.529], [-16.913, -6.498, 16.755], [-18.435, -1.362, 16.666], [-20.846, -10.168, 17.02], [-22.392, -5.274, 16.591], [-19.28, -15.17, 16.592], [-16.702, -4.765, 19.986], [-24.286, -12.682, 19.977], [-20.393, -8.734, 19.85], [-21.684, -3.641, 19.953], [-19.066, -13.82, 19.913], [-18.458, -6.796, 19.968], [-19.438, -2.193, 19.842], [-22.329, -10.707, 19.918], [-17.048, -11.844, 19.945], [-21.046, -15.767, 19.945], [-15.789, -7.31, 19.89], [-16.866, -2.451, 18.694], [-19.692, -11.258, 19.927], [-21.042, -6.151, 19.857], [-24.983, -10.092, 19.955], [-19.19, -4.529, 18.787], [-13.674, -5.814, 19.829], [-23.011, -8.145, 19.789], [-17.716, -9.31, 19.76], [-21.667, -13.245, 19.784], [-17.276, -7.941, 22.328], [-18.601, -2.952, 22.328], [-21.25, -11.684, 22.328], [-22.574, -6.694, 22.328], [-19.925, -16.673, 22.328], [-15.289, -6.07, 22.328], [-23.236, -13.554, 22.328], [-19.263, -9.812, 22.328], [-20.588, -4.823, 22.328], [-24.561, -8.565, 22.328], [-17.938, -5.447, 22.328], [-19.263, -0.457, 22.328], [-21.912, -9.189, 22.328], [-16.614, -10.436, 22.328], [-20.588, -14.178, 22.328], [-21.25, -2.328, 22.328], [-15.952, -3.576, 22.328], [-18.601, -12.307, 22.328], [-19.925, -7.318, 22.328], [-23.899, -11.06, 22.328], [-20.808, -0.873, 24.643], [-22.133, -14.594, 24.643], [-18.159, -10.852, 24.643], [-19.484, -5.862, 24.643], [-23.457, -9.605, 24.643], [-16.172, -8.981, 24.643], [-17.497, -3.992, 24.643], [-20.146, -12.723, 24.643], [-21.47, -7.734, 24.643], [-25.444, -11.476, 24.643], [-20.146, -3.368, 24.643], [-14.848, -4.615, 24.643], [-24.12, -7.11, 24.643], [-18.822, -8.357, 24.643], [-22.795, -12.099, 24.643], [-16.835, -6.486, 24.643], [-18.159, -1.497, 24.643], [-20.808, -10.228, 24.643], [-22.133, -5.239, 24.643], [-19.484, -15.218, 24.643]]}, "notes_on_the_results": {"warnings": ["The first layer has been pulled out of shape. For 1 of its 5 Sn, the nearest atom of the film's other layers is 3.61 Å away, against 2.77 Å as it was laid. Parting the film just behind that layer wasn't calculated.", "In every placing that PET-MAD tried, some atom left its layer, so this interface is not abrupt."]}, "run_times": ["search of a film's placings with PET-MAD (188 atoms): 263 s on 16 vCPUs (AMD EPYC).", "r²SCAN+rVV10 relaxation of a slab, 5 runs (80 to 188 atoms): 88 to 1,648 s each on 16 vCPUs (AMD EPYC).", "r²SCAN+rVV10 levels of a slab (188 atoms): 230 s on 16 vCPUs (AMD EPYC)."]}